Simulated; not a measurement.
{"formula": "Ce2TaNbN6", "space_group": "P2_1/c", "property": "orbital make-up of the electronic states", "method": {"name": "r²SCAN, with Löwdin's projections of the states", "program": "our DFT code", "known_error": "In our tests on 61 crystals, our DFT code and VASP agreed within 0.05 eV on a centre and 1 point on a share nine times in ten, but another choice of orbitals often changes a share by 10 to 60% of itself, and typically moves a centre by 0.1 eV, or by 0.3 for an early metal's d and 0.7 for a metal's p."}, "notes": ["Our DFT code projects the states on free atoms' orbitals, made orthogonal by Löwdin's method, and our own script averages over energy, so counts and shares are approximate.", "A shell's centre is the mean energy of the middle 80% of its filled states, over all its element's atoms, and its marks are the means around their 10% and 90% points. Its count includes its share of the bonds, so a formally empty shell has one too.", "What a shell has below the lowest energy that is counted, as in the 2s bands of N, O and F, is left out, so its count can be short.", "Energies are from the valence-band top, and states are counted down to −12 eV. A shell may have gaps between its marks, so its centre is a mean and needn't be a level. Weight in a distant band can pull a mark far out, and the centre too.", "The shares of the highest filled and the lowest empty state are means over any states that are degenerate with them. Those within 0.3 eV can differ, since a flatter band nearby can outweigh that state.", "The rest of the states lies in shells that aren't named, such as most elements' outer s, or in no orbital, as between the atoms. Most metals' empty p shells aren't projected on, so their neighbours' counts and shares take in part of that weight.", "The d shell of Ce is wide enough to take in part of the neighbours' states, so its weight in the filled states can be too high.", "These states are calculated without spin–orbit coupling, which would split Ce 4f and Ta 5d."], "caution": "The crystal's structure or ground state is in some doubt; see the notes after the results.", "values": {"filled_shells": {"Ce 5d": {"electrons_per_atom": 1.5, "centre_eV": -3.19, "lower_mark_eV": -4.8, "upper_mark_eV": -1.3}, "Ce 4f": {"electrons_per_atom": 1.0, "centre_eV": -1.49, "lower_mark_eV": -3.2, "upper_mark_eV": -0.6}, "Ta 5d": {"electrons_per_atom": 2.5, "centre_eV": -3.75, "lower_mark_eV": -5.0, "upper_mark_eV": -1.8}, "Nb 4d": {"electrons_per_atom": 2.7, "centre_eV": -3.75, "lower_mark_eV": -5.1, "upper_mark_eV": -1.7}, "N 2p": {"electrons_per_atom": 4.0, "centre_eV": -2.66, "lower_mark_eV": -4.8, "upper_mark_eV": -0.8}}, "shares_within_0.3_eV_of_the_valence_band_top_percent": {"N 2p": 81, "Ce 4f": 10, "Ce 5d": 2, "Nb 4d": 2, "Ta 5d": 2, "the rest": 3}, "shares_within_0.3_eV_of_the_conduction_band_bottom_percent": {"Ce 4f": 66, "Nb 4d": 15, "Ta 5d": 11, "N 2p": 5, "Ce 5d": 2, "the rest": 1}, "shares_of_the_highest_filled_state_percent": {"N 2p": 94, "Ce 4f": 2, "Ce 5d": 1, "the rest": 3}, "shares_of_the_lowest_empty_state_percent": {"Ce 4f": 57, "Nb 4d": 22, "Ta 5d": 17, "N 2p": 3, "Ce 5d": 1}}, "structure": {"cell": {"a": 5.591, "b": 5.699, "c": 9.717, "beta": 125.11}, "sites": [["Ce", "4e", 0.2567, 0.0455, 0.7501], ["Ta", "2a", 0, 0, 0], ["Nb", "2d", 0.5, 0, 0.5], ["N", "4e", 0.1481, 0.0315, 0.2496], ["N", "4e", 0.2494, 0.6966, 0.0527], ["N", "4e", 0.3551, 0.1956, 0.0528]], "relaxed_in": "r²SCAN", "starting_structure": "a calculated one from the Alexandria database"}, "ground_state": {"method": "r²SCAN", "program": "our DFT code", "energy_above_hull_meV_per_atom": 38, "magnetic_order": "none"}, "notes_on_the_results": {"notes": ["The remaining notes are on the crystal's structure and ground state.", "In r²SCAN, a gap as narrow as this crystal's is often half the real one, or less."]}, "run_times": {"this_property": ["Our DFT code, r²SCAN single point with density of states (20 atoms, 120 k-points, 700-point k-mesh for the density of states): 93 s on 16 vCPUs (Intel Xeon)."]}}